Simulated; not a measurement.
{"formula": "MgCuGa2", "space_group": "Cmcm", "property": "plasma frequency and Fermi velocity", "method": {"name": "r²SCAN", "program": "The DFT code and BoltzTraP2 26.3.1", "known_error": "In our tests on 28 metals, its plasma frequencies missed the measured ones by 13% in the median and were mostly too high, most of all in the magnets Fe and FeSn, at 1.7 and 2.6 times the measured."}, "notes": ["BoltzTraP2 interpolated the bands from 1938 irreducible k-points. The sums over the Fermi surface are at 300 K, without spin–orbit coupling. The plasma frequency is Drude's, unscreened. All electrons are taken to have one mean free path λ, which isn't calculated. Correlations that make electrons heavier are left out."], "structure": {"cell": {"a": 4.058, "b": 9.305, "c": 6.741}, "sites": [["Mg", "4c", 0, 0.0727, 0.25], ["Cu", "4c", 0, 0.7866, 0.25], ["Ga", "8f", 0, 0.3635, 0.0544]], "relaxed_in": "r²SCAN", "starting_structure": "a calculated one from the Alexandria database"}, "values": {"plasma_frequency_eV": 6.31, "rms_fermi_velocity_1e5_m_per_s": 11.2, "resistivity_times_mean_free_path_1e-16_ohm_m2": 14.6, "lowest_plasma_frequency_eV": 5.77, "highest_plasma_frequency_eV": 7.15, "resistivity_times_mean_free_path_along_best_axis_1e-16_ohm_m2": 11.5, "resistivity_times_mean_free_path_along_worst_axis_1e-16_ohm_m2": 17.7}, "ground_state": {"method": "r²SCAN", "program": "dft", "energy_above_hull_meV_per_atom": 0, "magnetic_order": "none"}, "notes_on_the_results": {"notes": ["The plasma frequency is 7.15 eV along a, 5.91 along c and 5.77 along b, with a root mean square of 6.31. On their own k-mesh, these sums have 0.19 states per eV and atom at the Fermi level.", "The resistivity times λ is 11.5 × 10⁻¹⁶ Ω m² along a, 15.9 along c and 17.7 along b, with a harmonic mean of 14.6."]}, "run_times": {"this_property": ["r²SCAN single point with band energies (8 atoms, 400 k-points, bands at 120 k-points): 21 s on 4 vCPUs (AMD EPYC).", "r²SCAN single point with band energies, 7 runs (8 atoms, 400 k-points): from 9 s (bands at 320 k-points) to 20 s (bands at 969 k-points) on 16 vCPUs (AMD EPYC), summing to 97 s.", "BoltzTraP2, band interpolation and Boltzmann transport, 4 runs (8 atoms, 6 bands): from 10 s (120 irreducible k-points) to 35 s (1,938 irreducible k-points) on 4 vCPUs (AMD EPYC), summing to 73 s.", "Together these used 32 vCPU-minutes."]}}